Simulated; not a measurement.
{"series": "Water molecules in amorphous In–Ga–Zn oxides in which Zn is 1/2 of the cations", "what_changes": "how much of the rest is Ga, in place of In, and the rate of cooling where the members' names differ in it", "about": "These values are gathered from the members' own records, and the series may have further members that aren't given here. A pair of members is compared in the methods that have both. The methods disagree on it if two put it in opposite orders, each by more than any stated margin, and it's otherwise too close to tell if one is within that margin. Signs are counted likewise. A percentage is null where the mean size is within the margin. Agreement between methods doesn't show that they're right.", "quantities": [{"quantity": "the mean over sites of the formation energy at charge 0, as two hydroxyls, in eV", "methods_and_checks": ["Plane-wave PAW DFT in our DFT code, in periodic amorphous cells of about 72 metal atoms that a learned potential quenched and r²SCAN relaxed. r²SCAN found the structures, and the hybrids are single points there. DD-PBE0 has 1/ε∞ of exact exchange, and HISS is a double range-separated hybrid. Each site is an O that was chosen beside its cell's widest void. \"HSE06, relaxed\" is no single point, but has each structure converged again in HSE06. At each charge DFT relaxed starting structures about the site. Where a first round of those gave a form of the wanted sort, with an even number of electrons, a learned potential proposed more. The lowest form of that sort was taken, which needn't be the lowest in the cell. Where hops were searched, it then settled, step by step, into any lower minimum that it reaches with its charge kept, either over less than 0.2 eV or, if that minimum is no hop away, by a way no higher than its lowest hop. The film wasn't annealed about it. Only the neutral molecule was searched, whole or split into two hydroxyls. For those, each H in turn was also tried on every O within 6 Å of the chosen one, so they needn't be neighbours. The first starts lay within about 3.5 Å of the chosen O, and were followed wherever they relaxed to. No dispersion correction was added, which would lower a molecule's energy in the film. Its turning and rattling are treated as harmonic vibrations, which is crude in a wide void. A formation energy counts from the free molecule at rest. A site that has no such form, as one that traps nothing, has no value. Two sites that lead to one form count once. The methods share their sites, so they can agree on a difference that is only the sites' scatter. At 30 sites of ten such defects in three compositions, r²SCAN's search was repeated with up to twice the starts and other random shakes. Of their 55 forms, 51 kept their energy within 0.05 eV. The other four differed by 0.3 to 0.5 eV (20 to 35% of r²SCAN's mean gap), two each way, so a search can miss a lower form. In cells four times as large, relaxed again in r²SCAN at the lower cutoff and with no new search, 55 formation energies moved by 0.13 eV, and 39 levels by 0.12 (root mean squares; both about 9% of that gap). Those of charged added O, of two holes and of two trapped electrons moved by up to 0.5. At the same structures, 16 r²SCAN levels differed in VASP by 0.04 eV, and 47 formation energies by 0.08 (root mean squares; 3 and 6% of that gap). No energy or level of this defect in an amorphous film was compared with a measurement, so those and their trends with composition are unchecked. In crystals, the enthalpies of making Zn(OH)₂, GaOOH and In(OH)₃ from their metals' oxides and water vapour were compared with measured ones, at 298 K and with r²SCAN's harmonic modes. HSE06's were 20% off (0.14 eV for each H₂O; a root mean square), within our bar of 0.2 eV, DD-PBE0's 19%, HISS's 18% and r²SCAN's 6%. HSE06's changes between metals were off by 97% of the measured changes (0.2 eV), which misses our bar of 50%, mostly as it binds GaOOH's water too weakly. The other hybrids' were about as far off, and r²SCAN's by 25%."], "members": [{"member": "In:Ga:Zn = 1:0:1, cooled at 10 K/ps", "note": "Over 7 of 7 sites, with a standard error of about 0.13.", "r²SCAN": -1.19, "HSE06": -0.89, "DD-PBE0": -0.91, "HISS": -1.1, "HSE06, relaxed": -0.88}, {"member": "In:Ga:Zn = 5:1:6, cooled at 10 K/ps", "note": "Over 7 of 7 sites, with a standard error of about 0.13.", "r²SCAN": -1.17, "HSE06": -0.88, "DD-PBE0": -0.91, "HISS": -1.09, "HSE06, relaxed": -0.87}, {"member": "In:Ga:Zn = 2:1:3, cooled at 10 K/ps", "note": "Over 7 of 7 sites, with a standard error of about 0.13.", "r²SCAN": -1.21, "HSE06": -0.96, "DD-PBE0": -1.0, "HISS": -1.21, "HSE06, relaxed": -0.95}, {"member": "In:Ga:Zn = 1:1:2, cooled at 30 K/ps", "note": "Over 8 of 8 sites, with a standard error of about 0.13.", "r²SCAN": -1.36, "HSE06": -1.07, "DD-PBE0": -1.11, "HISS": -1.22, "HSE06, relaxed": -1.07}, {"member": "In:Ga:Zn = 0:1:1, cooled at 10 K/ps", "note": "Over 8 of 8 sites, with a standard error of about 0.16.", "r²SCAN": -1.0, "HSE06": -0.69, "DD-PBE0": -0.76, "HISS": -0.85, "HSE06, relaxed": -0.69}], "agreement": {"margin": 0.23, "all methods": {"on_each_member's_sign": {"agree": 5, "disagree": 0}, "on_each_pair's_order": {"agree": 1, "disagree": 0, "too_close_to_tell": 9}}, "HSE06 against r²SCAN": {"on_each_member's_sign": {"agree": 5, "disagree": 0}, "on_each_pair's_order": {"agree": 1, "disagree": 0, "too_close_to_tell": 9}, "mean_difference": 0.288, "mean_absolute_difference_as_percent_of_the_mean_size": 24.3, "mean_absolute_difference_in_changes_between_members_as_percent_of_their_mean_size": null}, "DD-PBE0 against r²SCAN": {"on_each_member's_sign": {"agree": 5, "disagree": 0}, "on_each_pair's_order": {"agree": 1, "disagree": 0, "too_close_to_tell": 9}, "mean_difference": 0.248, "mean_absolute_difference_as_percent_of_the_mean_size": 20.9, "mean_absolute_difference_in_changes_between_members_as_percent_of_their_mean_size": null}, "HISS against r²SCAN": {"on_each_member's_sign": {"agree": 5, "disagree": 0}, "on_each_pair's_order": {"agree": 1, "disagree": 0, "too_close_to_tell": 9}, "mean_difference": 0.092, "mean_absolute_difference_as_percent_of_the_mean_size": 7.8, "mean_absolute_difference_in_changes_between_members_as_percent_of_their_mean_size": null}, "HSE06, relaxed against r²SCAN": {"on_each_member's_sign": {"agree": 5, "disagree": 0}, "on_each_pair's_order": {"agree": 1, "disagree": 0, "too_close_to_tell": 9}, "mean_difference": 0.294, "mean_absolute_difference_as_percent_of_the_mean_size": 24.8, "mean_absolute_difference_in_changes_between_members_as_percent_of_their_mean_size": null}}}, {"quantity": "the mean over sites of the formation energy at charge 0, as a whole molecule, in eV", "methods_and_checks": ["Plane-wave PAW DFT in our DFT code, in periodic amorphous cells of about 72 metal atoms that a learned potential quenched and r²SCAN relaxed. r²SCAN found the structures, and the hybrids are single points there. DD-PBE0 has 1/ε∞ of exact exchange, and HISS is a double range-separated hybrid. Each site is an O that was chosen beside its cell's widest void. \"HSE06, relaxed\" is no single point, but has each structure converged again in HSE06. At each charge DFT relaxed starting structures about the site. Where a first round of those gave a form of the wanted sort, with an even number of electrons, a learned potential proposed more. The lowest form of that sort was taken, which needn't be the lowest in the cell. Where hops were searched, it then settled, step by step, into any lower minimum that it reaches with its charge kept, either over less than 0.2 eV or, if that minimum is no hop away, by a way no higher than its lowest hop. The film wasn't annealed about it. Only the neutral molecule was searched, whole or split into two hydroxyls. For those, each H in turn was also tried on every O within 6 Å of the chosen one, so they needn't be neighbours. The first starts lay within about 3.5 Å of the chosen O, and were followed wherever they relaxed to. No dispersion correction was added, which would lower a molecule's energy in the film. Its turning and rattling are treated as harmonic vibrations, which is crude in a wide void. A formation energy counts from the free molecule at rest. A site that has no such form, as one that traps nothing, has no value. Two sites that lead to one form count once. The methods share their sites, so they can agree on a difference that is only the sites' scatter. At 30 sites of ten such defects in three compositions, r²SCAN's search was repeated with up to twice the starts and other random shakes. Of their 55 forms, 51 kept their energy within 0.05 eV. The other four differed by 0.3 to 0.5 eV (20 to 35% of r²SCAN's mean gap), two each way, so a search can miss a lower form. In cells four times as large, relaxed again in r²SCAN at the lower cutoff and with no new search, 55 formation energies moved by 0.13 eV, and 39 levels by 0.12 (root mean squares; both about 9% of that gap). Those of charged added O, of two holes and of two trapped electrons moved by up to 0.5. At the same structures, 16 r²SCAN levels differed in VASP by 0.04 eV, and 47 formation energies by 0.08 (root mean squares; 3 and 6% of that gap). No energy or level of this defect in an amorphous film was compared with a measurement, so those and their trends with composition are unchecked. In crystals, the enthalpies of making Zn(OH)₂, GaOOH and In(OH)₃ from their metals' oxides and water vapour were compared with measured ones, at 298 K and with r²SCAN's harmonic modes. HSE06's were 20% off (0.14 eV for each H₂O; a root mean square), within our bar of 0.2 eV, DD-PBE0's 19%, HISS's 18% and r²SCAN's 6%. HSE06's changes between metals were off by 97% of the measured changes (0.2 eV), which misses our bar of 50%, mostly as it binds GaOOH's water too weakly. The other hybrids' were about as far off, and r²SCAN's by 25%."], "members": [{"member": "In:Ga:Zn = 1:0:1, cooled at 10 K/ps", "note": "Over 7 of 7 sites, with a standard error of about 0.12.", "r²SCAN": -0.53, "HSE06": -0.22, "DD-PBE0": -0.24, "HISS": -0.35, "HSE06, relaxed": -0.22}, {"member": "In:Ga:Zn = 5:1:6, cooled at 10 K/ps", "note": "Over 7 of 7 sites, with a standard error of about 0.13.", "r²SCAN": -0.69, "HSE06": -0.36, "DD-PBE0": -0.38, "HISS": -0.46, "HSE06, relaxed": -0.36}, {"member": "In:Ga:Zn = 2:1:3, cooled at 10 K/ps", "note": "Over 6 of 7 sites, with a standard error of about 0.15.", "r²SCAN": -0.48, "HSE06": -0.17, "DD-PBE0": -0.19, "HISS": -0.28, "HSE06, relaxed": -0.16}, {"member": "In:Ga:Zn = 1:1:2, cooled at 30 K/ps", "note": "Over 8 of 8 sites, with a standard error of about 0.11.", "r²SCAN": -0.75, "HSE06": -0.45, "DD-PBE0": -0.48, "HISS": -0.57, "HSE06, relaxed": -0.45}, {"member": "In:Ga:Zn = 0:1:1, cooled at 10 K/ps", "note": "Over 8 of 8 sites, with a standard error of about 0.07.", "r²SCAN": -0.66, "HSE06": -0.34, "DD-PBE0": -0.38, "HISS": -0.44, "HSE06, relaxed": -0.34}], "agreement": {"margin": 0.21, "all methods": {"on_each_member's_sign": {"agree": 4, "disagree": 0, "too_close_to_tell": 1}, "on_each_pair's_order": {"agree": 2, "disagree": 0, "too_close_to_tell": 8}}, "HSE06 against r²SCAN": {"on_each_member's_sign": {"agree": 4, "disagree": 0, "too_close_to_tell": 1}, "on_each_pair's_order": {"agree": 2, "disagree": 0, "too_close_to_tell": 8}, "mean_difference": 0.314, "mean_absolute_difference_as_percent_of_the_mean_size": 50.5, "mean_absolute_difference_in_changes_between_members_as_percent_of_their_mean_size": null}, "DD-PBE0 against r²SCAN": {"on_each_member's_sign": {"agree": 4, "disagree": 0, "too_close_to_tell": 1}, "on_each_pair's_order": {"agree": 2, "disagree": 0, "too_close_to_tell": 8}, "mean_difference": 0.288, "mean_absolute_difference_as_percent_of_the_mean_size": 46.3, "mean_absolute_difference_in_changes_between_members_as_percent_of_their_mean_size": null}, "HISS against r²SCAN": {"on_each_member's_sign": {"agree": 5, "disagree": 0}, "on_each_pair's_order": {"agree": 2, "disagree": 0, "too_close_to_tell": 8}, "mean_difference": 0.202, "mean_absolute_difference_as_percent_of_the_mean_size": 32.5, "mean_absolute_difference_in_changes_between_members_as_percent_of_their_mean_size": null}, "HSE06, relaxed against r²SCAN": {"on_each_member's_sign": {"agree": 4, "disagree": 0, "too_close_to_tell": 1}, "on_each_pair's_order": {"agree": 2, "disagree": 0, "too_close_to_tell": 8}, "mean_difference": 0.316, "mean_absolute_difference_as_percent_of_the_mean_size": 50.8, "mean_absolute_difference_in_changes_between_members_as_percent_of_their_mean_size": null}}}, {"quantity": "the mean over sites of the energy of the lowest two hydroxyls over the lowest whole molecule's, in eV", "methods_and_checks": ["Plane-wave PAW DFT in our DFT code, in periodic amorphous cells of about 72 metal atoms that a learned potential quenched and r²SCAN relaxed. r²SCAN found the structures, and the hybrids are single points there. DD-PBE0 has 1/ε∞ of exact exchange, and HISS is a double range-separated hybrid. Each site is an O that was chosen beside its cell's widest void. \"HSE06, relaxed\" is no single point, but has each structure converged again in HSE06. At each charge DFT relaxed starting structures about the site. Where a first round of those gave a form of the wanted sort, with an even number of electrons, a learned potential proposed more. The lowest form of that sort was taken, which needn't be the lowest in the cell. Where hops were searched, it then settled, step by step, into any lower minimum that it reaches with its charge kept, either over less than 0.2 eV or, if that minimum is no hop away, by a way no higher than its lowest hop. The film wasn't annealed about it. Only the neutral molecule was searched, whole or split into two hydroxyls. For those, each H in turn was also tried on every O within 6 Å of the chosen one, so they needn't be neighbours. The first starts lay within about 3.5 Å of the chosen O, and were followed wherever they relaxed to. No dispersion correction was added, which would lower a molecule's energy in the film. Its turning and rattling are treated as harmonic vibrations, which is crude in a wide void. A formation energy counts from the free molecule at rest. A site that has no such form, as one that traps nothing, has no value. Two sites that lead to one form count once. The methods share their sites, so they can agree on a difference that is only the sites' scatter. At 30 sites of ten such defects in three compositions, r²SCAN's search was repeated with up to twice the starts and other random shakes. Of their 55 forms, 51 kept their energy within 0.05 eV. The other four differed by 0.3 to 0.5 eV (20 to 35% of r²SCAN's mean gap), two each way, so a search can miss a lower form. In cells four times as large, relaxed again in r²SCAN at the lower cutoff and with no new search, 55 formation energies moved by 0.13 eV, and 39 levels by 0.12 (root mean squares; both about 9% of that gap). Those of charged added O, of two holes and of two trapped electrons moved by up to 0.5. At the same structures, 16 r²SCAN levels differed in VASP by 0.04 eV, and 47 formation energies by 0.08 (root mean squares; 3 and 6% of that gap). No energy or level of this defect in an amorphous film was compared with a measurement, so those and their trends with composition are unchecked. In crystals, the enthalpies of making Zn(OH)₂, GaOOH and In(OH)₃ from their metals' oxides and water vapour were compared with measured ones, at 298 K and with r²SCAN's harmonic modes. HSE06's were 20% off (0.14 eV for each H₂O; a root mean square), within our bar of 0.2 eV, DD-PBE0's 19%, HISS's 18% and r²SCAN's 6%. HSE06's changes between metals were off by 97% of the measured changes (0.2 eV), which misses our bar of 50%, mostly as it binds GaOOH's water too weakly. The other hybrids' were about as far off, and r²SCAN's by 25%."], "members": [{"member": "In:Ga:Zn = 1:0:1, cooled at 10 K/ps", "note": "Over 7 of 7 sites, with a standard error of about 0.18.", "r²SCAN": -0.65, "HSE06": -0.66, "DD-PBE0": -0.67, "HISS": -0.74, "HSE06, relaxed": -0.65}, {"member": "In:Ga:Zn = 5:1:6, cooled at 10 K/ps", "note": "Over 7 of 7 sites, with a standard error of about 0.15.", "r²SCAN": -0.47, "HSE06": -0.52, "DD-PBE0": -0.52, "HISS": -0.63, "HSE06, relaxed": -0.51}, {"member": "In:Ga:Zn = 2:1:3, cooled at 10 K/ps", "note": "Over 6 of 7 sites, with a standard error of about 0.23.", "r²SCAN": -0.79, "HSE06": -0.85, "DD-PBE0": -0.86, "HISS": -0.99, "HSE06, relaxed": -0.85}, {"member": "In:Ga:Zn = 1:1:2, cooled at 30 K/ps", "note": "Over 8 of 8 sites, with a standard error of about 0.11.", "r²SCAN": -0.61, "HSE06": -0.62, "DD-PBE0": -0.63, "HISS": -0.65, "HSE06, relaxed": -0.62}, {"member": "In:Ga:Zn = 0:1:1, cooled at 10 K/ps", "note": "Over 8 of 8 sites, with a standard error of about 0.11.", "r²SCAN": -0.34, "HSE06": -0.35, "DD-PBE0": -0.37, "HISS": -0.41, "HSE06, relaxed": -0.35}], "agreement": {"margin": 0.32, "all methods": {"on_each_member's_sign": {"agree": 5, "disagree": 0}, "on_each_pair's_order": {"agree": 1, "disagree": 0, "too_close_to_tell": 9}}, "HSE06 against r²SCAN": {"on_each_member's_sign": {"agree": 5, "disagree": 0}, "on_each_pair's_order": {"agree": 1, "disagree": 0, "too_close_to_tell": 9}, "mean_difference": -0.028, "mean_absolute_difference_as_percent_of_the_mean_size": 4.9, "mean_absolute_difference_in_changes_between_members_as_percent_of_their_mean_size": null}, "DD-PBE0 against r²SCAN": {"on_each_member's_sign": {"agree": 5, "disagree": 0}, "on_each_pair's_order": {"agree": 1, "disagree": 0, "too_close_to_tell": 9}, "mean_difference": -0.038, "mean_absolute_difference_as_percent_of_the_mean_size": 6.6, "mean_absolute_difference_in_changes_between_members_as_percent_of_their_mean_size": null}, "HISS against r²SCAN": {"on_each_member's_sign": {"agree": 5, "disagree": 0}, "on_each_pair's_order": {"agree": 1, "disagree": 0, "too_close_to_tell": 9}, "mean_difference": -0.112, "mean_absolute_difference_as_percent_of_the_mean_size": 19.6, "mean_absolute_difference_in_changes_between_members_as_percent_of_their_mean_size": null}, "HSE06, relaxed against r²SCAN": {"on_each_member's_sign": {"agree": 5, "disagree": 0}, "on_each_pair's_order": {"agree": 1, "disagree": 0, "too_close_to_tell": 9}, "mean_difference": -0.024, "mean_absolute_difference_as_percent_of_the_mean_size": 4.2, "mean_absolute_difference_in_changes_between_members_as_percent_of_their_mean_size": null}}}]}